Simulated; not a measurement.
{"formula": "Li2PbO3", "space_group": "C2/c", "property": "lattice thermal conductivity", "of": {"temperature_K": 300}, "method": {"name": "the phonons' Boltzmann equation with three-phonon, four-phonon and isotope scattering, and wave-like tunnelling between branches, on forces from r²SCAN", "program": "The DFT code, phono3py 4.13 and FourPhonon 1.3, with our own scripts for the force constants", "known_error": "In our tests near 300 K, some in PBEsol, crystals that were too anharmonic for this method or had imaginary modes came out at 0.3 to 4 times the measured value."}, "notes": ["The crystal is taken as perfectly ordered, and any mixing of its elements on one kind of site, as in a solid solution, would usually lower the conductivity, and greatly if their masses differ widely.", "An element's sites are numbered in the order in which the structure lists them.", "Wavevectors q are in the reciprocal axes of the conventional cell.", "The vibrations are calculated without spin–orbit coupling, which can shift them with such heavy atoms.", "The remaining notes are on the crystal's structure and ground state.", "The gap in r²SCAN is typically 20 to 30% too narrow, by our tests."], "caution": "Some of these results are doubtful; see the notes after them.", "values": {"conductivity_W_per_m_K": null}, "structure": {"cell": {"a": 5.398, "b": 9.28, "c": 5.464, "beta": 110.57}, "sites": [["Li", "4e", 0, 0.2425, 0.25], ["Li", "4e", 0, 0.9194, 0.25], ["Pb", "4e", 0, 0.5895, 0.25], ["O", "4c", 0.25, 0.25, 0], ["O", "8f", 0.2427, 0.4205, 0.5098]], "relaxed_in": "r²SCAN", "starting_structure": "a calculated one from the Materials Project"}, "ground_state": {"method": "r²SCAN", "program": "dft", "energy_above_hull_meV_per_atom": 0, "magnetic_order": "none"}, "notes_on_the_results": {"notes": ["The conductivity isn't settled, since at 300 K the calculated widths of its phonons are on average 41.1% of their frequencies, counting none as over 100%, and we trust this perturbation theory only up to 8%. Without four-phonon scattering, whose calculated rates are unsure once they are so high, the mean width would be 14.1%. The fitted force constants give no imaginary phonon.", "The solution itself came to 0.98 W/(m K), as a mean over directions. That and the figures below may be far off, and count as no values. In our tests, crystals that were too anharmonic mostly came out at 0.4 to 0.9 times their measured conductivities, but CuI at 4 times. The force constants were fitted to the forces in 118 randomly displaced supercells, with Born charges found by perturbation theory with r²SCAN.", "By direction, the solution came to 0.97 W/(m K) along a, 0.94 along b and 0.98 along c, and its principal values are 0.94, 0.94 and 1.06. The lowest lies 34° from a.", "The heat capacity is 3.21 MJ/(m³ K). In displacements as large as classical thermal motion's, the cubic forces are 19% of the harmonic ones. The strongest bonds set that figure, which says little of a loosely held atom. Over all the modes, most of which carry little heat, the phonons' widths are on average 41.1% of their frequencies, and would be 14.1% without four-phonon scattering. Four-phonon collisions make 48% of the scattering of those that carry the heat.", "Half of the heat is carried by phonons below 80 cm⁻¹, and nine tenths below 565, in a spectrum that reaches 681. Half is carried by free paths of over 0.67 nm, in modes that hold 1.6% of the heat capacity. Half is carried by phonons that are faster than 2.5 km/s, and half by those that live longer than 0.24 ps. These medians follow whichever modes still carry the heat, so more scattering can raise them.", "By frequency, in steps of 100 cm⁻¹ from zero, the shares of the heat are 53, 6, 7, 7, 12 and 10%, with 5% above 600. By branch, counted from the lowest at each wavevector, the first 6 carry 10, 33, 9, 2, 1 and 1%, and the other 30 together 44%.", "These are the 8 modes with the largest shares of the heat on this mesh of 810 wavevectors, each with its number of equivalent wavevectors, its frequency, speed and lifetime, and their joint share: branch 2 at q = (0, 1/5, 0), ×2, 22 cm⁻¹, 3.0 km/s, 20 ps, 8.2%; branch 2 at q = (1/9, 1/5, 0), ×4, 32 cm⁻¹, 3.0 km/s, 9.3 ps, 6.4%; branch 2 at q = (0, 1/5, 1/9), ×4, 33 cm⁻¹, 3.0 km/s, 2.5 ps, 1.8%; branch 3 at q = (1/9, 0, −1/9), ×2, 32 cm⁻¹, 4.5 km/s, 1.7 ps, 1.6%; branch 1 at q = (0, 0, 1/9), ×2, 18 cm⁻¹, 2.8 km/s, 4.4 ps, 1.5%; branch 1 at q = (0, 1/5, 1/9), ×4, 25 cm⁻¹, 2.8 km/s, 2.1 ps, 1.3%; branch 2 at q = (1/9, 1/5, −1/9), ×4, 30 cm⁻¹, 2.8 km/s, 2.1 ps, 1.2%; branch 2 at q = (1/9, 0, −1/9), ×2, 25 cm⁻¹, 3.4 km/s, 2.3 ps, 1.2%. The modes nearest Γ also stand for the longer waves that the mesh misses, so their shares, and those of the lowest frequencies, depend on the mesh. The four-phonon rates are sampled at random, so the lifetime and share of a mode that is scattered mostly that way can be far off.", "It would be 80% higher without four-phonon scattering, the same with one isotope of each element, and the same by relaxation times. Tunnelling between modes gives 67% of it, or 0.65 W/(m K), which is left out of the shares of the heat above. Our own correction for the longest sound waves, which phono3py's mesh samples poorly, gives 4% of the conductivity. In grains of 100 nm, whose walls scatter every phonon, it is 0.95 W/(m K), or 97% as much. That includes 0.65 W/(m K) of tunnelling, which was calculated again with the walls' scattering added to the modes' widths. Of the heat in those grains, tunnelling aside, half is carried below 105 cm⁻¹ and nine tenths below 571, and the lowest three branches carry 48%. With tunnelling, the conductivity within such a grain is 0.96 W/(m K) along a, 0.89 along b and 0.97 along c. Tunnelling isn't calculated again for the mean values without four-phonon scattering and with one isotope of each element, but is held at 0.65 W/(m K).", "By the fitted force constants, the lowest optical mode at Γ is 80 cm⁻¹, moving the atoms mostly along a, with 73% of its kinetic energy on Pb and 23% on Li (17% on Li2); and the lowest mode of the waves that double the cell, at q = (1/2, 1/2, 1/2), is 36 cm⁻¹, with 63% of its kinetic energy on Pb, 20% on Li (20% on Li2) and 17% on O (11% on O1). Under 40 cm⁻¹ the fit can be off by tens of cm⁻¹, and can hide a weak instability. A mode can be low because its atoms are heavy, so these shares needn't show which atom is held most loosely.", "At 300 K its phonons are strongly damped. Heat then also shifts their frequencies, which is left out, and can change the value by a third or more. This cell is nearly made up of copies of a smaller one, whose branches it folds together, so tunnelling's share isn't settled. In our test, on structures that a learned potential relaxed and with its forces, practically pure MgO, Si and AlN in cells of 16 to 64 atoms got 11 to 25% less conductivity than in their own cells, and up to 22% of it counted as tunnelling, against under 1%.", "A separate calculation of its harmonic spectrum, by frozen waves, found no imaginary mode at its own wavevectors.", "The remaining notes are on the crystal's structure and ground state.", "Learned potentials relaxed some other structures of this formula and put them higher, and DFT didn't calculate them, so one may still be lower."]}, "run_times": {"this_property": ["Drawing of randomly displaced supercells: 2 s on 4 vCPUs (AMD EPYC).", "r²SCAN single point, 86 runs: from 6 s (60 atoms, 9 k-points) to 17 s (60 atoms, 12 k-points) on 16 vCPUs, summing to 13 min.", "r²SCAN single point, 36 runs: from 10 s (36 atoms, 12 k-points) to 21 s (48 atoms, 9 k-points) on 4 vCPUs (AMD EPYC), summing to 9.1 min.", "r²SCAN DFPT permittivity and Born charges with their ground state (12 atoms, 5×5×5 k-mesh, further k-points of its own for the field's response): 29 s on 16 vCPUs (AMD EPYC).", "phono3py and FourPhonon, phonon Boltzmann transport with three-phonon scattering and randomly sampled four-phonon processes, after a fit of force constants to given forces (12 atoms, 810 three-phonon q-points): 7.5 min on 16 vCPUs (AMD EPYC).", "Together these used 6.1 vCPU-hours."]}}